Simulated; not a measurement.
{"formula": "Ca2In17", "space_group": "R-3m", "property": "electric field gradients and quadrupole couplings", "method": {"name": "r²SCAN", "program": "dft", "known_error": "In our tests on 74 crystals, 83 quadrupole couplings of various elements lay typically 10% from the measured ones, and within 25% four times in five, though small ones can be far off."}, "notes": ["The gradients are for atoms at rest. Vzz is the tensor's principal value of largest size. A coupling is the size of eQVzz/h, for the isotope's tabulated quadrupole moment Q (Stone, IAEA, INDC(NDS)-0833, 2021). A site's number counts its element's sites in the structure's order.", "Spin–orbit coupling is left out, which can move the gradients at and beside In. In our tests it moved some heavy elements' by next to nothing, and Bi's in Bi₂Se₃ by over half."], "caution": "Some of these results are doubtful; see the notes after them.", "values": {"sites": {"Ca": {"Vzz_1e21_V_per_m2": 0.06, "asymmetry": 0.0, "isotope": "43Ca", "quadrupole_coupling_size_MHz": 0.055, "highest_NQR_line_MHz": 0.012}, "In1": {"Vzz_1e21_V_per_m2": 3.24, "asymmetry": 0.0, "Vzz_axis": "along c", "isotope": "115In", "quadrupole_coupling_size_MHz": 60.4, "highest_NQR_line_MHz": 10.1}, "In2": {"Vzz_1e21_V_per_m2": -13.8, "asymmetry": 0.18, "Vzz_axis": "at right angles to c", "isotope": "115In", "quadrupole_coupling_size_MHz": 258, "highest_NQR_line_MHz": 42.9}, "In3": {"Vzz_1e21_V_per_m2": -9.46, "asymmetry": 0.39, "Vzz_axis": "at right angles to c", "isotope": "115In", "quadrupole_coupling_size_MHz": 177, "highest_NQR_line_MHz": 29.1}, "In4": {"Vzz_1e21_V_per_m2": 8.9, "asymmetry": 0.97, "isotope": "115In", "quadrupole_coupling_size_MHz": 166, "highest_NQR_line_MHz": 25.4}}}, "structure": {"cell": {"a": 9.51, "c": 19.673}, "sites": [["Ca", "6c", 0, 0, 0.2821], ["In", "6c", 0, 0, 0.1029], ["In", "9d", 0.5, 0, 0.5], ["In", "18f", 0.2995, 0, 0], ["In", "18h", 0.1222, 0.8778, 0.4442]], "relaxed_in": "r²SCAN", "starting_structure": "a calculated one from the Alexandria database"}, "ground_state": {"method": "r²SCAN", "program": "dft", "energy_above_hull_meV_per_atom": 37, "magnetic_order": "none"}, "notes_on_the_results": {"notes": ["By Löwdin's projections, In2's p orbital along the axis of Vzz holds 0.76 electrons, and the two across it 0.54 each on average; In3's p orbital along the axis of Vzz holds 0.74 electrons, and the two across it 0.62 each on average; In4's p orbital along the axis of Vzz holds 0.59 electrons, and the two across it 0.67 each on average. These counts move charge from anions to cations, so they compare only between sites with like neighbours, and to about 0.03 electron. In our tests such counts followed large changes of a gradient, but not always those of about 10%.", "At Ca, a coarser mesh of k-points may change the gradient by up to a quarter, or by 0.04 × 10²¹ V/m² where it is small.", "Where the asymmetry is near 1, Vzz's sign and axis say little."]}, "run_times": {"this_property": ["r²SCAN single point with electric field gradients, 2 runs (19 atoms): 11 s (243 k-points) and 15 s (500 k-points) on 16 vCPUs (AMD EPYC).", "r²SCAN single point (19 atoms, 243 k-points): 12 s on 16 vCPUs (AMD EPYC).", "Together these used 10 vCPU-minutes."]}}